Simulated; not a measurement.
{"formula": "EuPt2", "space_group": "Fd-3m", "property": "magnetic ordering temperature, exchange couplings and magnons", "method": {"name": "r²SCAN+U (U = 5.4 eV on Eu) linear response, with a classical Monte Carlo", "program": "The DFT code and UppASD 6.0.2"}, "notes": ["The spins are turned slightly, with all the electrons free to relax, and the energy is mapped on E = −Σ J e·e over pairs of unit vectors, so a positive J favours parallel spins.", "The Curie–Weiss temperature is much rougher than an ordering temperature, and can have the wrong sign where couplings compete.", "A coupling's neighbours are the number of such pairs that an atom of its first site has, on average.", "The values leave out spin–orbit coupling.", "The remaining notes are on the crystal's structure and ground state.", "r²SCAN puts Eu's filled 4f levels too high, which narrows the gap of a compound of divalent Eu or closes it, and its volume can be 5% too small.", "r²SCAN can choose the wrong magnetic order in a metal."], "caution": "Some of these results are doubtful; see the notes after them.", "structure": {"origin_choice": 2, "cell": {"a": 7.744}, "sites": [["Eu", "8a", 0.125, 0.125, 0.125], ["Pt", "16d", 0.5, 0.5, 0.5]], "relaxed_in": "r²SCAN", "starting_structure": "a measured one from the Crystallography Open Database"}, "values": {"curie_temperature_K": 157, "mean_field_temperature_K": 182, "curie_weiss_temperature_K": 182, "model_keeps_the_order": true, "magnon_bandwidth_meV": 19, "spin_wave_stiffness_meV_Å2": 59, "exchange_stiffness_pJ_per_m": 2.9, "mean_spins_with_what_they_induce_μB": {"Eu": 7.18}, "chief_couplings": [{"pair": "Eu–Eu", "distance_Å": 3.35, "neighbours": 4, "J_meV": 4.92}, {"pair": "Eu–Eu", "distance_Å": 5.48, "neighbours": 12, "J_meV": 0.93}, {"pair": "Eu–Eu", "distance_Å": 6.42, "neighbours": 12, "J_meV": 1.1}, {"pair": "Eu–Eu", "distance_Å": 9.48, "neighbours": 24, "J_meV": 0.06}]}, "measured": ["The measured magnetic order is ferromagnetic, by magnetisation measurements, on a single crystal, at low temperature (Nakamura et al., Journal of the Physical Society of Japan, 2016).", "The measured Curie temperature is 100 K, by resistivity, heat capacity and magnetisation, on a single crystal (Nakamura et al., Journal of the Physical Society of Japan, 2016).", "A real order can be non-collinear, or repeat over a longer distance than any of the few arrangements that are calculated.", "Measured: Curie temperature 105 K."], "ground_state": {"method": "r²SCAN", "program": "dft", "energy_above_hull_meV_per_atom": 0, "magnetic_order": "ferromagnetic"}, "notes_on_the_results": {"notes": ["Europium's couplings are weak, so they can be sensitive to the PAW data, to the U, and to the orbitals on which that acts, which here are orthogonalised pseudo-atomic ones.", "In this calculation it is a metal.", "All of one atom's couplings add up to: Eu +46.9 meV. The model fades them out between 12 and 24 Å, and each sum is of the faded ones, though the chief couplings are given whole.", "In the model this order is stable against every small turn, so no spiral, canting or other order lies lower.", "The magnons are from linear spin-wave theory without anisotropy. The higher magnons would be broadened by the electrons' spin flips.", "The response is on a k-mesh of 729 points, with a smearing of 0.1 eV.", "A metal's distant couplings converge slowly. In our test on 142 metals of up to 16 atoms, by the force theorem, a k-mesh 1.5 times as fine, with the couplings faded out by 36 Å, changed the mean-field temperature by a median 1%. It changed those stiffnesses and magnon speeds that we would give as values by a median 3%, and one in ten by over 14%, and it reversed the order's stability against small turns in 9 of the metals.", "The remaining notes are on the crystal's structure and ground state.", "Spin–orbit coupling takes the ground state's density of states at the Fermi level from 1.00 to 1.24 per eV per atom. So large a change may come from a sharp peak, and is then unreliable."]}, "run_times": {"this_property": ["r²SCAN+U single point (6 atoms, 5×5×5 k-mesh, spin-polarised, light settings): 7 s on 4 vCPUs (AMD EPYC).", "r²SCAN+U single point with exchange couplings (6 atoms, 9×9×9 k-mesh, spin-polarised): 11 min on 4 vCPUs (Intel Xeon).", "UppASD, classical Heisenberg Monte Carlo temperature scan with the model's ground state and spin waves (2 spins and 1,014 couplings per cell, supercells of some thousands of spins): 6.8 min on 2 vCPUs (AMD EPYC).", "Together these used 58 vCPU-minutes."]}}